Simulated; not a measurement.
{"formula": "MnIr3", "space_group": "Pmm2", "property": "orbital make-up of the electronic states", "method": {"name": "r²SCAN, with Löwdin's projections of the states", "program": "our DFT code", "known_error": "In our tests on 61 crystals, our DFT code and VASP agreed within 0.05 eV on a centre and 1 point on a share nine times in ten, but another choice of orbitals often changes a share by 10 to 60% of itself, and typically moves a centre by 0.1 eV, or by 0.3 for an early metal's d and 0.7 for a metal's p."}, "notes": ["Our DFT code projects the states on free atoms' orbitals, made orthogonal by Löwdin's method, and our own script averages over energy, so counts and shares are approximate.", "A shell's centre is the mean energy of the middle 80% of its filled states, over all its element's atoms, and its marks are the means around their 10% and 90% points. Its count includes its share of the bonds, so a formally empty shell has one too.", "Energies are from the Fermi level, and states are counted down to −12 eV. A shell may have gaps between its marks, so its centre is a mean and needn't be a level. Weight in a distant band can pull a mark far out, and the centre too.", "Densities of states are of both spins, and are converged to about 5%, except beside narrow peaks and in dips. Those at the Fermi level are averaged over about 0.1 eV, so beside a steep edge they take in its tail.", "The rest of the states lies in shells that aren't named, such as most elements' outer s, or in no orbital, as between the atoms. Most metals' empty p shells aren't projected on, so their neighbours' counts and shares take in part of that weight.", "These states are calculated without spin–orbit coupling, which would split Ir 5d.", "The remaining notes are on the crystal's structure and ground state.", "r²SCAN can give a metal moments that are too large, or that the real one lacks, and can choose the wrong order."], "caution": "The crystal's structure or ground state is in some doubt; see the notes after the results.", "values": {"filled_shells": {"Mn 3d": {"electrons_per_atom": 5.6, "centre_eV": -2.94, "lower_mark_eV": -5.4, "upper_mark_eV": -0.9}, "Ir 5d": {"electrons_per_atom": 7.9, "centre_eV": -3.79, "lower_mark_eV": -6.6, "upper_mark_eV": -0.9}}, "states_at_the_fermi_level_per_eV_per_atom": 0.7, "mean_states_per_eV_per_atom_in_ranges_from_the_fermi_level": {"−1.5 to 0 eV": 0.93, "−0.3 to 0 eV": 0.78, "0 to 0.3 eV": 0.82, "0 to 1.5 eV": 0.78}, "shares_at_the_fermi_level_percent": {"Ir 5d": 77, "Mn 3d": 14, "the rest": 9}, "states_at_the_fermi_level_per_eV_per_atom_of_its_element": {"Mn 3d": 0.38, "Ir 5d": 0.72}}, "structure": {"cell": {"a": 2.736, "b": 4.353, "c": 4.702}, "sites": [["Mn", "1a", 0, 0, 0], ["Ir", "1b", 0, 0.5, 0.3401], ["Ir", "1c", 0.5, 0, 0.5007], ["Ir", "1d", 0.5, 0.5, 0.8417]], "relaxed_in": "r²SCAN", "starting_structure": "a calculated one from the Alexandria database"}, "ground_state": {"method": "r²SCAN", "program": "our DFT code", "energy_above_hull_meV_per_atom": 37, "magnetic_order": "antiferromagnetic"}, "notes_on_the_results": {"notes": ["Within 1.5 eV of the Fermi level the density of states, per eV and atom and averaged over about 0.1 eV, is highest (1.30) at −1.40 eV. Within 1.5 eV of the Fermi level it is lowest (0.52) at +1.40 eV.", "The remaining notes are on the crystal's structure and ground state.", "Another structure of this formula, one built by analogy with a form of FeIr₃, in space group I4/mmm, lies 21 meV per atom below the crystal."]}, "run_times": {"this_property": ["Our DFT code, r²SCAN single point with density of states (8 atoms, 448 k-points, 2,520-point k-mesh for the density of states, spin-polarised): 81 s on 16 vCPUs (Intel Xeon)."]}}